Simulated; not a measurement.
{"formula": "Li2ZnSnS4", "space_group": "Pc", "property": "second-order optical susceptibility", "method": {"name": "r²SCAN perturbation theory to third order, for the electrons at low frequency with the ions held", "program": "The DFT code, with our own scripts for the figures over directions", "known_error": "In our tests on 17 crystals with gaps over 1.5 eV in r²SCAN, a main entry was typically 15% from the one measured with infrared light and at worst 3 times it, in NaNO₂, and small entries were far rougher."}, "notes": ["The response has local fields but no excitons, and keeps r²SCAN's own gap, which is about 2.7 eV on its k-mesh, though a mesh can miss the band edges.", "d is half of χ⁽²⁾, in Voigt's notation with x along a, y along b and z normal to both. Symmetry, and Kleinman's at low frequency, gives the entries that aren't listed, and all change sign in the inverted crystal.", "A powder's d is Kurtz and Perry's root mean square over orientations, which ignores phase matching. The largest d is a size, without its sign.", "Miller's ratio is the powder's d over the cube of the mean linear susceptibility.", "Where a cation has a lone pair, as Pb, Bi and Sn can, r²SCAN can greatly overstate the polar distortion, as it did in PbTiO₃ and Sn₂P₂S₆.", "The values leave out spin–orbit coupling.", "The remaining notes are on the crystal's structure and ground state.", "The gap in r²SCAN is typically 20 to 30% too narrow, by our tests."], "structure": {"cell": {"a": 6.393, "b": 6.734, "c": 10.211, "beta": 128.72}, "sites": [["Li", "2a", 0, 0.1633, 0], ["Li", "2a", 0.253, 0.3346, 0.7535], ["Zn", "2a", 0.7475, 0.3263, 0.2506], ["Sn", "2a", 0.4989, 0.1724, 0.5024], ["S", "2a", 0.116, 0.1799, 0.4964], ["S", "2a", 0.3832, 0.3271, 0.2529], ["S", "2a", 0.6262, 0.1657, 0.0087], ["S", "2a", 0.866, 0.3446, 0.7487]], "relaxed_in": "r²SCAN", "starting_structure": "a calculated one from the Materials Project"}, "values": {"powder_d_pm_per_V": 6.5, "largest_d_with_pump_and_harmonic_polarised_alike_pm_per_V": 12.8, "light_polarised_for_that_d": "at θ = 84° from z and φ = 0° from x", "d_pm_per_V": {"d11": -12.4, "d12": 5.77, "d13": 4.29, "d32": 2.9, "d31": -2.37, "d33": -0.18}, "refractive_indices_for_light_polarised": {"along z": 2.122, "along b": 2.169, "along a": 2.172}, "miller_ratio_pm_per_V": 0.135}, "ground_state": {"method": "r²SCAN", "program": "dft", "energy_above_hull_meV_per_atom": 0, "magnetic_order": "none"}, "run_times": {"this_property": ["r²SCAN DFPT Raman tensors and χ⁽²⁾ with their ground state (16 atoms, 48 k-points, further k-points of its own for the field's response): 5.2 min on 16 vCPUs (Intel Xeon)."]}}